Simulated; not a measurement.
{"formula": "HoPaS4", "space_group": "P2/m", "property": "band gap", "method": {"name": "HSE06, without phonons or spin–orbit coupling, but for the values that name the coupling", "program": "our DFT code", "known_error": "In our three tests on gaps that end in an empty f level, HSE06 without spin–orbit coupling lay 0 to 1.1 eV above the measured optical gap."}, "notes": ["Real 4f levels can lie within the gap, and absorb light below it.", "Coordinates of k are in the reciprocal axes of the conventional cell.", "The remaining notes are on the crystal's structure and ground state.", "Few compounds of Pa have been made, so a missing competing phase is likelier than usual.", "Ho is calculated as trivalent, with its 4f electrons held in the core, so their moment and levels are left out. Its PAW file is pslibrary's, regenerated with an added f projector that was set by agreement with VASP.", "The ground state's values with spin–orbit coupling are our DFT code's without it, plus the changes that VASP finds in r²SCAN, since our DFT code can't add it with our PAW files that hold 4f electrons in the core."], "caution": "The crystal's structure or ground state is in some doubt; see the notes after the results.", "structure": {"cell": {"a": 6.137, "b": 4.047, "c": 6.854, "beta": 111.04}, "sites": [["Ho", "1a", 0, 0, 0], ["Pa", "1f", 0, 0.5, 0.5], ["S", "2m", 0.2417, 0, 0.7344], ["S", "2n", 0.2362, 0.5, 0.2517]], "relaxed_in": "r²SCAN+rVV10", "starting_structure": "a calculated one from the Alexandria database"}, "values": {"band_gap_eV": 2.39, "gap_type": "indirect", "valence_top_at": "zone-boundary point k = (0, 0, 0.5)", "conduction_bottom_at": "zone-boundary point k = (0.5, 0.5, 0)", "least_direct_gap_eV": 2.63, "least_direct_gap_at": "zone-boundary point k = (0, 0, 0.5)", "band_gap_with_spin_orbit_eV": 2.15, "least_direct_gap_with_spin_orbit_eV": 2.43}, "ground_state": {"method": "r²SCAN+rVV10", "program": "our DFT code", "energy_above_hull_meV_per_atom": 53, "band_gap_eV": 1.65, "band_gap_with_spin_orbit_eV": 1.41, "magnetic_order_without_4f_moments": "none"}, "notes_on_the_results": {"notes": ["The gap with spin–orbit coupling is HSE06's, less the 0.24 eV that the coupling takes from the gap in VASP's r²SCAN on this structure. That is only an estimate, and may be too wide, since VASP's band edges weren't searched for. The least direct gap with it is estimated in the same way. The coupling can't be added in our DFT code, since our PAW files with 4f electrons in the core are only scalar-relativistic.", "The remaining notes are on the crystal's structure and ground state.", "The ground state's band edges weren't searched for again with spin–orbit coupling, so its gap with that may be too wide."]}, "run_times": {"this_property": ["Our DFT code, HSE06 single point with band energies (6 atoms, 54 k-points, bands at 9 k-points): 2.0 min on 16 vCPUs (Intel Xeon)."]}}